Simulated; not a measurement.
{"formula": "YPt2Ge", "space_group": "Pnma", "property": "Bader charges", "method": {"name": "r²SCAN, with Bader's analysis of the density", "program": "our DFT code", "known_error": "In our tests on over 100 crystals, our DFT code's and VASP's mean charges of an element differed by 0.01 e in the median, and by about 0.3 e at most, in perchlorates, where our DFT code's match a calculation with all the electrons."}, "notes": ["A Bader charge is not an oxidation state: in a salt it's usually smaller, and in an alloy it also counts how the atoms share the space.", "Our own script averages the atoms' charges, and gives any maximum of the density on a bond between two like atoms of a non-metal or metalloid to those atoms.", "Electrons between the atoms, as in an electride, count as an atom's unless the density has a maximum there.", "The values leave out spin–orbit coupling."], "values": {"mean_charges_e": {"Y": 1.84, "Pt": -1.04, "Ge": 0.24}, "mean_basin_volumes_Å3": {"Y": 14.2, "Pt": 22.2, "Ge": 14.3}}, "structure": {"cell": {"a": 7.362, "b": 7.045, "c": 5.622}, "sites": [["Y", "4c", 0.0262, 0.25, 0.1429], ["Pt", "8d", 0.187, 0.0511, 0.5819], ["Ge", "4c", 0.3806, 0.25, 0.8596]], "relaxed_in": "r²SCAN", "starting_structure": "a calculated one, made by putting other elements into a structure from the Materials Project or the Crystallography Open Database and relaxing it with the learned potential PET-OMat"}, "ground_state": {"method": "r²SCAN", "program": "our DFT code", "energy_above_hull_meV_per_atom": 0, "magnetic_order": "none"}, "run_times": {"this_property": ["Our DFT code, r²SCAN single point with Bader charges (16 atoms, 300 k-points): 37 s on 16 vCPUs (Intel Xeon)."]}}